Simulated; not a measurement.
{"formula": "KMnCrCl6", "space_group": "P-31c", "property": "electric field gradients and quadrupole couplings", "method": {"name": "r²SCAN+U+rVV10 (U = 1.7 eV on Mn and 1 eV on Cr)", "program": "dft", "known_error": "In our tests on 74 crystals, none a known magnet or with a U, 83 quadrupole couplings lay typically 10% from the measured ones, but small ones can be far off, and in four salts with nearly degenerate d orbitals Fe's Mössbauer splittings were mostly 1.6 to 3 times too large."}, "notes": ["The gradients are for atoms at rest. Vzz is the tensor's principal value of largest size. A coupling is the size of eQVzz/h, for the isotope's tabulated quadrupole moment Q (Stone, IAEA, INDC(NDS)-0833, 2021).", "The gradients are those of the magnetic state, whose order, uneven filling of the orbitals or slight distortion can give a site a gradient or an asymmetry that the structure's symmetry forbids. Where it makes a site's atoms differ, the largest is given. An NQR line leaves out the hyperfine field of that order, which would split it.", "The remaining notes are on the crystal's structure and ground state.", "In our tests on five chlorides and bromides, the gap in r²SCAN with a U was up to 1.5 eV too narrow.", "r²SCAN+U+rVV10 can choose the wrong magnetic order, or give one to a crystal that really has none."], "caution": "Some of these results are doubtful; see the notes after them.", "values": {"sites": {"K": {"Vzz_1e21_V_per_m2": -1.15, "asymmetry": 0.0, "isotope": "39K", "quadrupole_coupling_size_MHz": 1.67, "highest_NQR_line_MHz": 0.835}, "Mn": {"Vzz_1e21_V_per_m2": 0.86, "asymmetry": 0.0, "isotope": "55Mn", "quadrupole_coupling_size_MHz": 6.86, "highest_NQR_line_MHz": 2.06}, "Cr": {"Vzz_1e21_V_per_m2": 0.064, "asymmetry": 0.0, "isotope": "53Cr", "quadrupole_coupling_size_MHz": 0.23, "highest_NQR_line_MHz": 0.115}, "Cl": {"Vzz_1e21_V_per_m2": 10.2, "asymmetry": 0.85, "Vzz_axis": "towards a neighbouring Cr", "isotope": "35Cl", "quadrupole_coupling_size_MHz": 20.2, "highest_NQR_line_MHz": 11.3}}}, "structure": {"cell": {"a": 6.36, "c": 13.467}, "sites": [["K", "2b", 0, 0, 0], ["Mn", "2c", "1/3", "2/3", 0.25], ["Cr", "2d", "2/3", "1/3", 0.25], ["Cl", "12i", 0.0201, 0.377, 0.6479]], "relaxed_in": "r²SCAN+U+rVV10 (U = 1.7 eV on Mn and 1 eV on Cr)", "starting_structure": "a calculated one from the Alexandria database"}, "ground_state": {"method": "r²SCAN+U+rVV10", "program": "dft", "energy_above_hull_meV_per_atom": 18, "magnetic_order": "ferromagnetic", "kind_of_order_is_decided_in_this_method": false}, "notes_on_the_results": {"notes": ["By Löwdin's projections, Cl's p orbital along the axis of Vzz holds 1.74 electrons, and the two across it 1.91 each on average. These counts move charge from anions to cations, so they compare only between sites with like neighbours, and to about 0.03 electron. In our tests an imbalance of under 0.2 electron followed the gradient poorly.", "Where the asymmetry is near 1, Vzz's sign and axis say little.", "The remaining notes are on the crystal's structure and ground state.", "The magnetic order is undecided, since the lowest states are too close to rank with confidence."]}, "run_times": {"this_property": ["r²SCAN+U+rVV10 single point with electric field gradients (18 atoms, 96 k-points, spin-polarised): 36 s on 16 vCPUs (Intel Xeon).", "r²SCAN+U+rVV10 single point (18 atoms, 96 k-points, spin-polarised): 52 s on 16 vCPUs (AMD EPYC).", "Together these used 23 vCPU-minutes."]}}